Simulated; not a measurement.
{"title": "Electromigration: the electrons' wind on Re as it jumps into a vacancy of Re2Al", "method": "Plane-wave PAW DFT, at 570 eV with a Fermi–Dirac smearing of 0.1 eV and no spin–orbit coupling, in a cell of 108 sites at the cold lattice. r²SCAN relaxed this named jump's ends, from shaken starts, and its path, by a nudged elastic band of five images that also tried three routes to the side, and searched its start and top for lower electronic states. Other routes through the crystal weren't searched here. On a spline through that band, and with no further relaxation, 13 images (half of them by symmetry) gave self-consistent Hamiltonians on 4×4×4 k-points, which the program projected on s, p and d orbitals on 2×2×2. The highest energy is that of a parabola through the top three. The wind is from our own script, and not from that program. It sets each Hamiltonian into the infinite crystal, solves for the scattered waves at the Fermi level (broadened by 0.06 eV) to all orders, fills them as a current would with one relaxation time for all, and sums their work on the atom and its yielding neighbours. Between images it interpolates the Hamiltonians by a cubic, and takes more points of that wherever the force peaks. PBEsol, RPBE and LAK take the same path, scaled to each one's own volume of the crystal, and start from the same spin state. This is a jump in the bulk, whereas atoms in a thin line mostly move along its boundaries and faces. LAK's energies aren't given.", "our tests": "From cells of 64 sites to ones of 108 or 125, r²SCAN's K changed by 1 to 11% for the own atoms of Al, Cu and Mo, by 9 µΩ·cm (over half of a value near zero) for Rh's, and by 40% for Ni in NiAl. From about 100 sites to twice as many, it changed by 7% for that jump and by 4% for one of Al in CuAl2. Twice as many images changed it by 2% or less for Mn in Cu and Nb in Al3Nb, by 3 and 12 µΩ·cm (17% and nearly all, of values near zero) for Ir in IrAl and Rh in RhSi, and by 6 to 48% for Co in Cu, Rh, Ir, W and Co2Si, whose electronic state seems to switch on the way. A band of 11 images changed it by at most 5% in five crooked jumps, and twice the broadening raised Mo's by 11%. On unrelaxed jumps in PBEsol, a rough second route through the program's own linear response gave the force at the top within about 15% in Cu and Al and 35% in Mo. The single relaxation time is untested, and matters most where electrons and holes nearly cancel.", "lab check": "This method missed its lab check. Against 14 firmly measured effective charges times resistivities, nearly all in noble or simple metals, the main method had the wrong sign in 1 (sodium, whose cold cell distorted), and erred by a factor of 1.7 on average, with a wrong sign counted as tenfold. Against 14 less certain ones it had the wrong sign in 4, and the factor was 3.3. In transition metals its sign was wrong in 3 of 4. Most measurements include the direct force, and laboratories differ severalfold. We found none for Ru, Mo, Rh, Ir, W or a compound.", "host": {"formula": "Re2Al", "structure": "C11b", "space group": "I4/mmm (139)", "a, b and c in r²SCAN, Å": [2.985, 2.985, 9.565]}, "jump": {"sites": "from the Re site to another", "length, Å": 3.24, "in units of a, b and c": [0.0, 0.0, 0.34], "its path, in r²SCAN": "With its copies this jump leads only among a few sites, so it carries no matter by itself."}, "result": {"about": "K is the current's work over the whole jump, divided by the jump's length, the charge e and the current density. It's negative where the atom is pushed along the electrons' flow, towards the anode, and K over the metal's resistivity is the wind's part of this jump's effective charge Z*. The field's direct force isn't in it. An element's measured Z* combines all the jumps that carry it through the crystal, and a solute's also has the flow of vacancies around it.", "the wind's coefficient K, in µΩ·cm, for a current along the jump": {"r²SCAN": -734, "PBEsol": -733, "RPBE": -746, "LAK": -734}, "K with the Fermi level 0.05 eV lower and higher, in r²SCAN": [-654, -810], "direction": "As calculated, with the current along the jump, the wind pushes it along the electrons' flow in each method, and their range is 2% of their mean. K's real sign may be the opposite, since this method often had the wrong sign against the few, uncertain measurements in transition metals.", "the size of its mean force at 10 MA/cm², in r²SCAN, eV/µm": 0.73, "the highest energy over the start, with no current, eV": {"r²SCAN": 6.08, "PBEsol": 6.22, "RPBE": 5.85}, "rates": {"about": "The common logarithm of (kT/h) exp(−E/kT), per second, for this jump once the vacancy is there, with the highest energy as E. The prefactor is assumed, so it may be a power of ten or two off. In our tests, larger cells changed such barriers by up to 7%, or by up to about 2.5 powers of ten at 105 °C.", "105 °C": {"r²SCAN": -68.1, "PBEsol": -70.0, "RPBE": -65.1}, "400 °C": {"r²SCAN": -32.4, "PBEsol": -33.4, "RPBE": -30.7}}}, "along the path, in r²SCAN": {"the atom's progress along the jump at each image, Å": [-0.07, 0.09, 0.31, 0.6, 0.94, 1.28, 1.62, 1.95, 2.3, 2.64, 2.93, 3.14, 3.31], "energy at each image, eV": [0.0, 0.29, 1.07, 2.49, 4.29, 5.61, 6.08, 5.61, 4.29, 2.49, 1.07, 0.29, 0.0], "K in each stretch between images, µΩ·cm": [-254, -438, -509, -674, -928, -1064, -1064, -928, -676, -509, -438, -252], "its nearest atoms in r²SCAN, Å": {"at the start": ["4 Re at 2.59", "4 Al at 2.68", "4 Re at 2.97", "1 Al at 3.09"], "at the top": ["4 Al at 2.41"]}, "the whole defect's resistivity, µΩ·cm per at.%": {"by our script, with Ziman's formula, along the jump": {"at the start": 38.8, "at the middle image": 72.3}, "at the start, as a mean over directions": {"by that formula": 29.6, "by the program's own solver, in r²SCAN": 28.6}}}, "series": ["The electrons' wind on the host atoms in conductors for wiring"], "structures, in r²SCAN": {"crystal": {"primitive vectors, Å": [[-2.9847, 0.0, 0.0], [0.0, 2.9847, 0.0], [1.4924, -1.4924, -4.7823]], "atoms, Å": ["Al 0 0 0", "Re -1.4924 1.4924 -1.6189", "Re 0 0 -3.1634"], "supercell, in primitive vectors": [[3, 3, 0], [-3, 3, 0], [4, 1, 2]]}, "the jump's two sites, Å": [[-1.4924, 1.4924, -1.6189], [-1.4924, 1.4924, 1.6189]], "the atom and its nearest at the start, from its first site": ["Re 0 0 -0.07", "Re -1.503 -1.503 -1.553", "Re 1.503 -1.503 -1.552", "Re 1.503 1.503 -1.552", "Re -1.503 1.503 -1.553", "Al 1.442 -1.443 1.671", "Al 1.442 1.443 1.671", "Al -1.442 -1.443 1.673", "Al -1.442 1.443 1.672", "Re -2.972 0 0.018", "Re -0.001 2.973 0.017", "Re -0.001 -2.973 0.017", "Re 2.972 0 0.018", "Al 0 0 -3.159", "Re -2.974 -2.974 0.009", "Re -2.974 2.974 0.009", "Re 2.974 2.975 0.008", "Re 2.974 -2.975 0.008"], "the atom and its nearest at the top, from its first site": ["Re 0 0 1.619", "Al -1.703 -1.703 1.619", "Al 1.703 -1.703 1.619", "Al 1.703 1.703 1.619", "Al -1.703 1.703 1.619", "Re -3.01 0 0.038", "Re 3.01 0 3.2", "Re 0 3.01 0.036", "Re 0 -3.01 0.036", "Re 0 -3.01 3.201", "Re 0 3.01 3.201", "Re 3.011 0 0.036", "Re -3.011 0 3.202", "Re -1.453 -1.452 -1.454", "Re -1.453 1.452 -1.454", "Re 1.453 -1.453 -1.455", "Re 1.453 1.453 -1.455", "Re 1.453 -1.452 4.692", "Re 1.453 1.452 4.692", "Re -1.453 -1.453 4.693", "Re -1.453 1.453 4.693"]}, "run_times": ["r²SCAN relaxation of the perfect crystal (3 atoms): 24 s on 8 vCPUs (AMD EPYC).", "r²SCAN relaxations and nudged elastic band in the DFT code (107 atoms): 5,711 s on 16 vCPUs (Intel Xeon 6975P-C).", "r²SCAN single points along a jump, with their models in local orbitals, in the DFT code (107 atoms): 1,762 s on 32 vCPUs (Intel Xeon).", "PBEsol stresses of the perfect crystal, for its volume, in the DFT code (3 atoms): 29 s on 8 vCPUs (AMD EPYC).", "PBEsol single points along a jump, with their models in local orbitals, in the DFT code (107 atoms): 1,085 s on 32 vCPUs (Intel Xeon).", "RPBE stresses of the perfect crystal, for its volume, in the DFT code (3 atoms): 27 s on 8 vCPUs (AMD EPYC).", "RPBE single points along a jump, with their models in local orbitals, in the DFT code (107 atoms): 999 s on 32 vCPUs (Intel Xeon).", "LAK stresses of the perfect crystal, for its volume, in the DFT code (3 atoms): 47 s on 8 vCPUs (Intel Xeon).", "LAK single points along a jump, with their models in local orbitals, in the DFT code (107 atoms): 1,636 s on 32 vCPUs (Intel Xeon).", "r²SCAN residual resistivity in the DFT code (107 atoms): 191 s on 16 vCPUs (Intel Xeon 6975P-C)."]}